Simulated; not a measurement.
{"formula": "HgBeS2", "space_group": "I-42d", "property": "lattice thermal conductivity", "of": {"temperature_K": 600}, "method": {"name": "the phonons' Boltzmann equation with three-phonon, four-phonon and isotope scattering, and wave-like tunnelling between branches, on forces from r²SCAN", "program": "The DFT code, phono3py 4.13 and FourPhonon 1.3, with our own scripts for the force constants", "known_error": "In our test of r²SCAN near 300 K on 7 crystals with such strongly damped phonons, it was typically a factor of 1.4 from the measured value, and mostly too low."}, "notes": ["Hg and Be are ordered here on sites with like surroundings, over which a real sample may mix them at random. The conductivity is the ordered model's. Scattering by disorder is left out, so the disordered alloy's may be several times lower, above all where it mixes unlike masses.", "The conductivity is a mean over directions, for the perfect lattice as it is at 0 K, whether or not that survives to this temperature.", "The force constants were fitted to the forces in 140 randomly displaced supercells, with Born charges found by perturbation theory with r²SCAN.", "The strongest bonds set the cubic forces' share, which says little of a loosely held atom.", "The carriers' medians are weighted by the heat that each mode carries, and that of the free path needn't be the product of the other two. These medians follow whichever modes still carry the heat, so more scattering can raise them.", "Branches are counted from the lowest at each wavevector.", "The phonons' mesh has 1,210 wavevectors, and a listed mode's share of the heat is that of all its equivalent wavevectors together. The modes nearest Γ also stand for the longer waves that the mesh misses, so their shares, and those of the lowest frequencies, depend on the mesh. The four-phonon rates are sampled at random, so the lifetime and share of a mode that is scattered mostly that way can be far off.", "Tunnelling between branches is in the conductivity, and is left out of the shares of the heat and of the medians.", "The grains' walls are taken to scatter every phonon. The values by axis within one grain have the bulk crystal's tunnelling.", "Wavevectors q are in the reciprocal axes of the conventional cell.", "The values leave out spin–orbit coupling.", "The remaining notes are on the crystal's structure and ground state.", "The gap in r²SCAN is typically 20 to 30% too narrow, by our tests."], "caution": "Some of these results are doubtful; see the notes after them.", "values": {"conductivity_W_per_m_K": 1.0, "conductivity_by_axis_W_per_m_K": {"a": 1.1, "b": 1.1, "c": 1.0}, "isotopically_pure_conductivity_W_per_m_K": 1.0, "conductivity_in_100_nm_grains_W_per_m_K": 0.89, "conductivity_by_axis_within_one_100_nm_grain_W_per_m_K": {"a": 0.9, "b": 0.9, "c": 0.88}, "frequency_below_which_heat_is_carried_in_100_nm_grains_cm-1": {"50%": 60, "90%": 241}, "percent_of_heat_by_the_lowest_three_branches_in_100_nm_grains": 40, "lattice_thermal_diffusivity_mm2_per_s": 0.51, "isochoric_heat_capacity_MJ_per_m3_K": 2.06, "heat_carriers": {"median_free_path_nm": 4.8, "median_speed_km_per_s": 2.0, "median_lifetime_ps": 3.8, "percent_of_heat_capacity_that_carries_half_the_heat": 1.0}, "frequency_below_which_heat_is_carried_cm-1": {"50%": 45, "90%": 221}, "percent_of_heat_by_frequency_cm-1": {"0 to 50": 51, "50 to 100": 13, "100 to 150": 11, "150 to 200": 13, "200 to 250": 5, "250 to 300": 3, "over 300": 4}, "percent_of_heat_by_branch": {"1": 14, "2": 18, "3": 18, "4": 4, "5": 4, "6": 5, "7 to 24": 36}, "modes_that_carry_the_most_heat": [{"branch": 3, "at": "q = (1/11, 0, 0)", "equivalent_wavevectors": 4, "frequency_cm-1": 24, "speed_km_per_s": 4.1, "lifetime_ps": 22, "percent_of_heat": 7.5}, {"branch": 2, "at": "q = (1/11, 0, 0)", "equivalent_wavevectors": 4, "frequency_cm-1": 14, "speed_km_per_s": 2.2, "lifetime_ps": 48, "percent_of_heat": 4.7}, {"branch": 3, "at": "q = (1/11, 0, 1/5)", "equivalent_wavevectors": 8, "frequency_cm-1": 33, "speed_km_per_s": 3.0, "lifetime_ps": 10, "percent_of_heat": 3.6}, {"branch": 3, "at": "q = (0, 0, 1/5)", "equivalent_wavevectors": 2, "frequency_cm-1": 24, "speed_km_per_s": 3.2, "lifetime_ps": 25, "percent_of_heat": 3.2}, {"branch": 1, "at": "q = (1/11, 1/11, 0)", "equivalent_wavevectors": 4, "frequency_cm-1": 16, "speed_km_per_s": 1.9, "lifetime_ps": 50, "percent_of_heat": 3.1}, {"branch": 1, "at": "q = (1/11, 0, 0)", "equivalent_wavevectors": 4, "frequency_cm-1": 13, "speed_km_per_s": 2.2, "lifetime_ps": 33, "percent_of_heat": 3.0}, {"branch": 1, "at": "q = (1/11, 0, 1/5)", "equivalent_wavevectors": 8, "frequency_cm-1": 15, "speed_km_per_s": 1.6, "lifetime_ps": 26, "percent_of_heat": 2.6}, {"branch": 2, "at": "q = (1/11, 1/11, 1/5)", "equivalent_wavevectors": 8, "frequency_cm-1": 20, "speed_km_per_s": 1.8, "lifetime_ps": 25, "percent_of_heat": 2.5}], "heat_capacity_weighted_anharmonic_linewidth_percent_of_frequency": 7.0, "cubic_forces_at_classical_thermal_displacements_percent_of_harmonic": 29, "four_phonon_percent_of_heat_carrying_phonons_scattering": 32, "tunnelling_percent_of_conductivity": 26}, "structure": {"cell": {"a": 5.481, "c": 10.228}, "sites": [["Hg", "4a", 0, 0, 0], ["Be", "4b", 0, 0, 0.5], ["S", "8d", 0.3182, 0.25, 0.125]], "relaxed_in": "r²SCAN", "starting_structure": "a calculated one from the Alexandria database"}, "ground_state": {"method": "r²SCAN", "program": "dft", "energy_above_hull_meV_per_atom": 45, "magnetic_order": "none"}, "notes_on_the_results": {"notes": ["The conductivity would be 48% higher without four-phonon scattering, and unchanged in the relaxation-time approximation.", "Our own correction for the longest sound waves, which phono3py's mesh samples poorly, gives 10% of the conductivity.", "Tunnelling isn't calculated again for the mean values without four-phonon scattering, with one isotope of each element and in grains, but is held at 0.27 W/(m K).", "By the fitted force constants, the lowest optical mode at Γ is 46 cm⁻¹, moving the atoms mostly perpendicular to c, with 92% of its kinetic energy on Hg; and the lowest mode of the waves that double the cell, at q = (1/2, 0, 1/2), is 32 cm⁻¹, moving the atoms mostly along c, with 97% of its kinetic energy on Hg. Under 40 cm⁻¹ the fit can be off by tens of cm⁻¹, and can hide a weak instability.", "At 600 K its phonons are strongly damped. Heat then also shifts their frequencies, which is left out, and can change the value by a third or more.", "A separate calculation of its harmonic spectrum, by frozen waves, found no imaginary mode at its own wavevectors."]}, "run_times": {"this_property": ["Drawing of randomly displaced supercells: 1 s on 4 vCPUs (AMD EPYC).", "r²SCAN single point, 70 runs: from 6 s (40 atoms, 9 k-points) to 14 s (40 atoms, 12 k-points) on 16 vCPUs (AMD EPYC), summing to 12 min.", "r²SCAN single point, 74 runs: from 10 s (24 atoms, 18 k-points) to 24 s (32 atoms, 12 k-points) on 4 vCPUs (AMD EPYC), summing to 19 min.", "r²SCAN DFPT permittivity and Born charges with their ground state (8 atoms, 5×5×5 k-mesh, further k-points of its own for the field's response): 12 s on 16 vCPUs (AMD EPYC).", "phono3py and FourPhonon, phonon Boltzmann transport with three-phonon scattering and randomly sampled four-phonon processes, after a fit of force constants to given forces (8 atoms, 1,210 three-phonon q-points): 2.8 min on 16 vCPUs (AMD EPYC).", "Together these used 5.2 vCPU-hours."]}}